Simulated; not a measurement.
{"fragment": "SiH3OCH(CH2N(CH3)2)(CH3)", "formula": "SiC5H15NO", "face": "NiSi(111)", "about": "Part of a network of reactions for the thermal atomic layer deposition of NiSi on itself. The slab was cut from the crystal at rev-vdW-DF2's lattice (a = 5.156, b = 3.364, c = 5.600 Å), and is 8.2 Å thick, with its lowest 57% of atoms held and Ni and Si outermost. In rev-vdW-DF2 it had the lowest surface energy, by only 1 to 3%, of 39 endings of 9 low-index faces that aren't polar, each in its smallest cell, at chemical potentials midway between those of the film's equilibria with its two neighbouring solids. In rev-vdW-DF2's tests of this slab with Cl, CO and an adatom, a finer k-mesh than the energies' moved an energy of adsorption by up to 0.01 eV (0.8%), a wider cell (where the site was the same) by 0.009 eV (0.7%), and more held layers by 0.03 eV (2.3%), where the percentages are of those energies' mean size.", "method": "Plane-wave PAW DFT. rev-vdW-DF2 made the structures and vibrations, from starts that learned potentials proposed, and r²SCAN+rVV10, optB88-vdW and RPBE are single points on those structures. optB88-vdW is close kin to rev-vdW-DF2, so their agreement shows little, and RPBE has no dispersion, so it binds large fragments too weakly. A star marks what is adsorbed. Each fragment is alone in its cell on a clean face, where a film that grows is crowded and rough. Energies are electronic, with no zero-point energy unless they say so. The slab is Ni42Si48, with its lowest 51 atoms held, in a cell of 1.16 nm² by 27.5 Å, with a dipole correction. Its k-mesh is 2×2 shifted for structures and 3×3 shifted for energies, which are extrapolated from a Gaussian smearing of 0.2 eV. Each energy had a search for lower electronic states. rev-vdW-DF2's also tested for a magnet, and the other methods have spin only where it found one. Free molecules and solids were relaxed in rev-vdW-DF2 too, in cells and meshes of their own, and each method has one cutoff for them and the slab. Atoms count as bonded within 1.22 times the sum of their covalent radii plus 0.1 Å, and hollows of different stacking aren't told apart. Wavenumbers are with the slab held still, so by the reduced mass the stretch of a bond to one of its atoms is too low, by up to about half where that atom is much the lighter.", "search": "The learned potential PET-MAD relaxed 112 starts, which were made by bringing the free molecule down onto the face, so a form that lies behind a barrier isn't among them. It then tried 96 changes to the lowest. Another learned potential relaxed 144 more starts. DFT relaxed 6 of the proposed structures. Its state came from none of those searches' starts, but from a second search or a saddle's descent.", "known_errors": ["Against 9 binding energies of H, O and small molecules on Ru, Rh and Ir, derived from measurements, the mean absolute error was 0.33 eV (29% of the mean size) in rev-vdW-DF2, 0.49 (43%) in r²SCAN+rVV10, 0.33 (29%) in optB88-vdW and 0.29 (25%) in RPBE. In rev-vdW-DF2, all of them were too strong. RPBE's error is mostly that of NH₃ and two alkanes, which it binds too weakly or not at all. In rev-vdW-DF2, 7 differences between them of over 0.2 eV (0.61 on average) were 25% off, and 100% had the right sign. So rev-vdW-DF2 missed our pass mark (0.2 eV and 25%, with differences under 50% off and 85% right in sign). Trends between faces are barely tested. No measured case had a halogen, a precursor or a large ligand, or was on Mo or a compound.", "A random 75 early fragments were searched again, about three times as hard and from another seed. In rev-vdW-DF2 that found a state over 0.1 eV lower (3% of a mean formation energy) in 6 of them, by at most 0.8 eV. The larger ones among them had had about 50 to 65 starts on PET-MAD, where later ones have 112."], "first_starts_that_became_something_else_on_PET-MAD": {"cyclo[CH(CH3)CH2N(CH3)2SiH3O]*": 41, "cyclo[CH(CH3)CH2N(CH3)2SiH2O]* + H*": 3, "SiH3N(CH2CH(CH3)(O))(CH3)2*": 2, "cyclo[CH(CH3)CH2N(CH3)2SiHO]* + 2 H*": 2}, "adsorption_energy_eV": {"reaction": "SiH3OCH(CH2N(CH3)2)(CH3)(g) → SiH3OCH(CH2N(CH3)2)(CH3)*", "rev-vdW-DF2": -1.14, "r²SCAN+rVV10": -1.3, "optB88-vdW": -1.23, "RPBE": 0.36, "range": "1.66 eV, 165% of their mean size (0.16 eV without RPBE)", "signs": "differ, but only by RPBE's"}, "formation_energy_eV": {"reaction": "5 CH4(g) + NH3(g) + H2O(g) + SiH4(g) → SiH3OCH(CH2N(CH3)2)(CH3)* + 7 H2(g)", "rev-vdW-DF2": 2.69, "r²SCAN+rVV10": 3.07, "optB88-vdW": 2.5, "RPBE": 5.62, "range": "3.12 eV, 90% of their mean size (0.57 eV without RPBE)", "signs": "agree"}, "desorption": {"about": "Whole, by detailed balance with an ideal gas, assuming that every collision sticks with no barrier, on 15 sites a nm². It may react sooner. The adsorbate's atoms vibrate harmonically on a rigid slab, with imaginary modes and those under 50 cm⁻¹ raised to that, which understates the entropy of what is loosely bound.", "°C": [200, 300, 400], "rev-vdW-DF2_zero_point_change_on_adsorbing_eV": 0.04, "free_energy_of_adsorption_at_10_Pa_eV": {"rev-vdW-DF2": [0.27, 0.55, 0.83], "r²SCAN+rVV10": [0.11, 0.39, 0.67], "optB88-vdW": [0.18, 0.46, 0.73]}, "log10_rate_constant_per_s": {"rev-vdW-DF2": [6.7, 8.7, 10.0], "r²SCAN+rVV10": [5.0, 7.2, 8.8], "optB88-vdW": [5.7, 7.8, 9.2], "range": [1.7, 1.5, 1.2]}, "unbound_at_this_structure_or_too_weakly_bound_for_a_rate_in": ["RPBE"]}, "in_rev-vdW-DF2": {"bonded": "N to 1 Si", "bonds_to_the_slab_Å": {"N10–Si(s)": [2.13]}, "own_bonds_Å": {"C1–C5": 1.52, "C5–C7": 1.54, "C7–N10": 1.5, "N10–C11": 1.49, "N10–C15": 1.49, "C5–O19": 1.43, "O19–Si20": 1.67, "Si20–H21": 1.5, "Si20–H22": 1.49, "Si20–H23": 1.5}, "bader_charge_e": -0.04, "bader_charges_e": {"C1": 0.02, "C5": 0.49, "C7": 0.26, "N10": -1.07, "C11": 0.27, "C15": 0.27, "O19": -1.36, "Si20": 2.79}, "work_function_eV": {"clean": 4.92, "with_it": 3.43}, "largest_move_of_a_slab_atom_Å": 0.1, "wavenumbers_cm-1": "31 51 64 68 78 89 126 139 172 184 227 236 252 302 329 329 351 426 439 477 519 679 695 710 811 865 883 903 920 943 957 973 995 1059 1078 1093 1119 1146 1169 1211 1271 1313 1330 1356 1368 1384 1405 1413 1426 1429 1436 1439 1444 1455 2135 2141 2195 2775 2898 2920 2925 2944 2964 2997 3009 3011 3028 3029 3037", "poses_and_their_eV_above_it_on_the_structures_mesh": [["N to 1 Si", 0.0], ["O to 1 Si", 0.11], ["O to 1 Si", 0.19]], "structure_Å": "C1 0.00 0.00 4.14; H2 -0.73 0.10 4.96; H3 0.87 0.63 4.37; H4 0.34 -1.05 4.10; C5 -0.62 0.39 2.81; H6 0.14 0.29 2.00; C7 -1.19 1.82 2.76; H8 -1.43 2.17 3.78; H9 -2.12 1.81 2.17; N10 -0.32 2.87 2.13; C11 1.03 2.91 2.75; H12 1.59 3.75 2.33; H13 0.93 3.03 3.84; H14 1.58 1.98 2.52; C15 -0.99 4.17 2.41; H16 -1.99 4.17 1.95; H17 -0.39 4.99 1.99; H18 -1.07 4.31 3.50; O19 -1.64 -0.54 2.44; Si20 -3.11 -0.86 3.17; H21 -3.92 0.39 3.30; H22 -3.78 -1.84 2.28; H23 -2.91 -1.43 4.54; Si(s) -0.02 2.67 0.03"}, "doubts": ["Some of these results are doubtful; see the notes after them."], "notes_on_the_results": {"doubts": ["In DFT 1 of its 6 starts didn't stay whole, and the lowest of those became cyclo[CH(CH3)CH2N(CH3)2SiH3O]*, so this minimum may be a high and short-lived one, whose energy is no guide to how strongly the face binds it."]}, "run_times": ["a search for a fragment's poses with the learned potential PET-MAD (113 atoms): 1,666 s on 16 vCPUs (Intel Xeon).", "relaxations with a learned potential, and not DFT (113 atoms): 35 s on one shared H100.", "rev-vdW-DF2 relaxation of a slab, 7 runs (90 to 113 atoms): 34 to 718 s each on 16 vCPUs (AMD EPYC, Intel Xeon).", "rev-vdW-DF2 single point on a slab, with a search for lower electronic states, 3 runs (90 to 113 atoms): 25 to 779 s each on 16 vCPUs (AMD EPYC, Intel Xeon).", "r²SCAN+rVV10 single point on a slab, with a search for lower electronic states, 2 runs (90 to 113 atoms): 171 to 320 s each on 16 vCPUs (AMD EPYC, Intel Xeon).", "optB88-vdW single point on a slab, with a search for lower electronic states, 2 runs (90 to 113 atoms): 38 to 80 s each on 16 vCPUs (AMD EPYC).", "RPBE single point on a slab, with a search for lower electronic states, 2 runs (90 to 113 atoms): 40 to 55 s each on 16 vCPUs (AMD EPYC).", "rev-vdW-DF2 force constants of an adsorbate by finite differences in the DFT code, 4 runs (113 atoms): 641 to 3,053 s each on 16 vCPUs (AMD EPYC, Intel Xeon)."]}